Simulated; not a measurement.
{"formula": "MgCoB", "space_group": "P4/nmm", "property": "electric field gradients and quadrupole couplings", "method": {"name": "r²SCAN", "program": "dft", "known_error": "In our tests on 74 crystals, 83 quadrupole couplings of various elements lay typically 10% from the measured ones, and within 25% four times in five, though small ones can be far off."}, "notes": ["The gradients are for atoms at rest. Vzz is the tensor's principal value of largest size. A coupling is the size of eQVzz/h, for the isotope's tabulated quadrupole moment Q (Stone, IAEA, INDC(NDS)-0833, 2021).", "The remaining notes are on the crystal's structure and ground state.", "r²SCAN puts the magnetic metals Cr, Fe and Co too low in energy beside many of their compounds, so one that has been made can seem unstable, most of all where that element is among its competing phases."], "caution": "Some of these results are doubtful; see the notes after them.", "structure": {"origin_choice": 2, "cell": {"a": 3.501, "c": 5.647}, "sites": [["Mg", "2c", 0.25, 0.25, 0.3416], ["Co", "2a", 0.75, 0.25, 0], ["B", "2c", 0.25, 0.25, 0.826]], "relaxed_in": "r²SCAN", "starting_structure": "a calculated one from the Alexandria database"}, "values": {"sites": {"Mg": {"Vzz_1e21_V_per_m2": -1.15, "asymmetry": 0.0, "isotope": "25Mg", "quadrupole_coupling_size_MHz": 5.55, "highest_NQR_line_MHz": 1.67}, "Co": {"Vzz_1e21_V_per_m2": 2.26, "asymmetry": 0.0, "isotope": "59Co", "quadrupole_coupling_size_MHz": 22.9, "highest_NQR_line_MHz": 4.92}, "B": {"Vzz_1e21_V_per_m2": 0.7, "asymmetry": 0.0, "Vzz_axis": "along c", "isotope": "11B", "quadrupole_coupling_size_MHz": 0.692, "highest_NQR_line_MHz": 0.346}}}, "ground_state": {"method": "r²SCAN", "program": "dft", "energy_above_hull_meV_per_atom": 56, "magnetic_order": "none"}, "notes_on_the_results": {"notes": ["By Löwdin's projections, B's p orbital along the axis of Vzz holds 1.04 electrons, and the two across it 1.03 each on average. These counts move charge from anions to cations, so they compare only between sites with like neighbours, and to about 0.03 electron. In our tests an imbalance of under 0.2 electron followed the gradient poorly.", "At Mg and Co, a coarser mesh of k-points may change the gradient by up to a quarter, or by 0.04 × 10²¹ V/m² where it is small.", "The remaining notes are on the crystal's structure and ground state.", "The crystal lies 56 meV per atom above another structure of this formula, one from our own calculations in space group P2_1/c."]}, "run_times": {"this_property": ["r²SCAN single point with electric field gradients (6 atoms, 5,776 k-points): 9 s on 16 vCPUs (AMD EPYC).", "r²SCAN single point with electric field gradients (6 atoms, 2,592 k-points): 13 s on 4 vCPUs (AMD EPYC).", "r²SCAN single point (6 atoms, 1,176 k-points): 9 s on 4 vCPUs (AMD EPYC).", "Together these used 3.9 vCPU-minutes."]}}